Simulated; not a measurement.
{"formula": "ScGa2", "space_group": "I4_1/amd", "property": "electric field gradients and quadrupole couplings", "method": {"name": "r²SCAN", "program": "dft", "known_error": "In our tests on 74 crystals, 83 quadrupole couplings of various elements lay typically 10% from the measured ones, and within 25% four times in five, though small ones can be far off."}, "notes": ["The gradients are for atoms at rest. Vzz is the tensor's principal value of largest size. A coupling is the size of eQVzz/h, for the isotope's tabulated quadrupole moment Q (Stone, IAEA, INDC(NDS)-0833, 2021). A site's number counts its element's sites in the structure's order."], "caution": "Some of these results are doubtful; see the notes after them.", "structure": {"origin_choice": 2, "cell": {"a": 4.079, "c": 25.552}, "sites": [["Sc", "8e", 0, 0.25, 0.299], ["Ga", "8e", 0, 0.25, 0.1236], ["Ga", "8e", 0, 0.25, 0.7861]], "relaxed_in": "r²SCAN", "starting_structure": "a calculated one from the Alexandria database"}, "values": {"sites": {"Sc": {"Vzz_1e21_V_per_m2": -0.6, "asymmetry": 0.3, "isotope": "45Sc", "quadrupole_coupling_size_MHz": 3.2, "highest_NQR_line_MHz": 0.679}, "Ga1": {"Vzz_1e21_V_per_m2": 7.69, "asymmetry": 0.43, "Vzz_axis": "at right angles to c", "isotope": "69Ga", "quadrupole_coupling_size_MHz": 31.8, "highest_NQR_line_MHz": 16.4}, "Ga2": {"Vzz_1e21_V_per_m2": 7.43, "asymmetry": 0.94, "Vzz_axis": "along c", "isotope": "69Ga", "quadrupole_coupling_size_MHz": 30.7, "highest_NQR_line_MHz": 17.5}}}, "ground_state": {"method": "r²SCAN", "program": "dft", "energy_above_hull_meV_per_atom": 60, "magnetic_order": "none"}, "notes_on_the_results": {"notes": ["By Löwdin's projections, Ga1's p orbital along the axis of Vzz holds 0.58 electrons, and the two across it 0.77 each on average; Ga2's p orbital along the axis of Vzz holds 0.64 electrons, and the two across it 0.84 each on average. These counts move charge from anions to cations, so they compare only between sites with like neighbours, and to about 0.03 electron. In our tests an imbalance of under 0.2 electron followed the gradient poorly.", "At Sc, a coarser mesh of k-points may change the gradient by up to a quarter, or by 0.04 × 10²¹ V/m² where it is small.", "Where the asymmetry is near 1, Vzz's sign and axis say little.", "The remaining notes are on the crystal's structure and ground state.", "The crystal lies 60 meV per atom above another structure of this formula, a measured one (COD 1523235) in space group Imma."]}, "run_times": {"this_property": ["r²SCAN single point with electric field gradients (12 atoms, 1,024 k-points): 22 s on 16 vCPUs (Intel Xeon).", "r²SCAN single point with electric field gradients (12 atoms, 400 k-points): 22 s on 4 vCPUs (Intel Xeon).", "r²SCAN single point (12 atoms, 400 k-points): 30 s on 4 vCPUs (Intel Xeon).", "Together these used 9.3 vCPU-minutes."]}}